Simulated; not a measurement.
{"formula": "Ba3Ag4In7", "space_group": "C2/m", "property": "Bader charges", "method": {"name": "r²SCAN, with Bader's analysis of the density", "program": "our DFT code", "known_error": "In our tests on over 100 crystals, our DFT code's and VASP's mean charges of an element differed by 0.01 e in the median, and by about 0.3 e at most, in perchlorates, where our DFT code's match a calculation with all the electrons."}, "notes": ["Sites are numbered by element in the order of the structure's list, and are given only where an element's atoms differ by 0.05 e or more.", "A Bader charge is not an oxidation state: in a salt it's usually smaller, and in an alloy it also counts how the atoms share the space.", "Our own script averages the atoms' charges, and gives any maximum of the density on a bond between two like atoms of a non-metal or metalloid to those atoms.", "Electrons between the atoms, as in an electride, count as an atom's unless the density has a maximum there."], "structure": {"cell": {"a": 17.635, "b": 4.919, "c": 10.596, "beta": 123.84}, "sites": [["Ba", "2a", 0, 0, 0], ["Ba", "4i", 0.3054, 0, 0.3081], ["Ag", "4i", 0.1279, 0, 0.8477], ["Ag", "4i", 0.3401, 0, 0.7112], ["In", "2c", 0, 0, 0.5], ["In", "4i", 0.147, 0, 0.4199], ["In", "4i", 0.325, 0, 0.9742], ["In", "4i", 0.5009, 0, 0.7118]], "relaxed_in": "r²SCAN", "starting_structure": "a calculated one from the Alexandria database"}, "values": {"mean_charges_e": {"Ba": 1.21, "Ag": -0.63, "In": -0.16}, "charges_of_unlike_sites_e": {"Ba1": 1.27, "Ba2": 1.18, "Ag1": -0.58, "Ag2": -0.68, "In1": -0.26, "In2": -0.15, "In3": -0.14, "In4": -0.14}, "mean_basin_volumes_Å3": {"Ba": 27.6, "Ag": 26.2, "In": 27.7}}, "ground_state": {"method": "r²SCAN", "program": "our DFT code", "energy_above_hull_meV_per_atom": 60, "magnetic_order": "none"}, "run_times": {"this_property": ["Our DFT code, r²SCAN single point with Bader charges (14 atoms, 240 k-points): 25 s on 16 vCPUs (AMD EPYC)."]}}